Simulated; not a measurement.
{"formula": "BiOSe", "space_group": "I4/mmm", "property": "vacancy", "of": {"defect": "Bi vacancy", "charge": 0}, "method": {"name": "r²SCAN supercell, relaxed in a fixed cell", "program": "dft", "known_error": "In 25 pure metals the vacancy's energy was 0.3 eV from the measured one on average and up to 1.1 eV off, and five vacancies other than O's in compounds with a gap were 0.2 to 1.1 eV too low; no alloy or metallic compound was checked, and of magnetic compounds only two oxides, whose O vacancies were 0.3 and 0.9 eV too high."}, "notes": ["It is in a supercell of 60 atoms that repeats every 10.0 Å.", "In the compound the chemical potential of Bi is at most its element's, and wherever it is lower, the vacancy costs less by as much.", "Only the neutral defect was calculated, though in a crystal with a gap a charged one may cost less.", "The values leave out spin–orbit coupling.", "The remaining notes are on the crystal's structure and ground state.", "With spin–orbit coupling a gap in r²SCAN is usually too narrow, so it needn't be nearer the real one than the gap without."], "caution": "Some of these results are doubtful; see the notes after them.", "values": {"formation_energy_with_its_atom_put_in_its_element_eV": 2.56, "the_same_with_no_atom_moved_eV": 4.64, "element_as": "rhombohedral Bi (space group R-3m)", "change_of_net_moment_muB": null}, "structure": {"cell": {"a": 3.994, "c": 15.541}, "sites": [["Bi", "4e", 0, 0, 0.1694], ["O", "4d", 0, 0.5, 0.25], ["Se", "4e", 0, 0, 0.4245]], "relaxed_in": "r²SCAN", "starting_structure": "a calculated one from the Alexandria database"}, "ground_state": {"method": "r²SCAN", "program": "dft", "energy_above_hull_meV_per_atom": 39, "magnetic_order": "none"}, "notes_on_the_results": {"notes": ["Relaxing moves the nearest atoms: 4 O by 0.25 Å outwards on average. The distances that shorten by 0.4 Å or more, to under 3.6 Å, are 1 Se–Se from 3.99 to 2.52 Å and 2 Se–Se from 3.99 to 3.56 Å. Further out, 2 Se move by 0.8 to 1.0 Å.", "It has no moment in this cell, where both spins share an odd number of electrons equally, though a lone vacancy would have at least one unpaired. The crystal's gap in r²SCAN is 0.64 eV, and the vacancy leaves 1.0 holes in the valence band or near it.", "Many real oxides, nitrides and halides trap a hole on one or two anions beside a cation's vacancy, and a functional without exact exchange tends to spread it. So such a vacancy's empty levels may lie much deeper in the gap, and nothing here shows that it is a shallow acceptor.", "A learned potential (PET-OMat) gave DFT its first guess, and found no other low minimum by pushing the atoms around this vacancy. Two further starting structures for DFT had a new bond between two of the vacancy's anions, or one anion moved into the empty site. One of the second kind gave the lowest form. Also relaxed: the same site from its first guess, 0.27 eV higher (its largest move is Se's 0.35 Å); the same site from a starting structure with bonded anions, 2.73 eV higher (its largest move is O's 1.60 Å and its shortest new contact is O–O at 1.45 Å).", "The remaining notes are on the crystal's structure and ground state.", "Spin–orbit coupling narrows the gap in r²SCAN little, if at all. In our tests on such compounds of Pb, Bi or Po, that gap was typically 20 to 30% narrower than HSE06's, which may itself be too wide."]}, "run_times": {"this_property": ["The learned potential PET-OMat, relaxations of a supercell with a vacancy (59 atoms, 1 defect position): 29 s on 16 vCPUs (Intel Xeon).", "r²SCAN relaxation in a fixed cell, 5 runs (8 k-points): from 46 s (60 atoms, 6 steps) to 2.1 min (59 atoms, 16 steps) on 16 vCPUs (AMD EPYC), summing to 6.1 min.", "r²SCAN single point, 10 runs (59 atoms): from 24 s (8 k-points) to 3.2 min (36 k-points) on 16 vCPUs, summing to 10 min.", "r²SCAN single point, 2 runs (6 atoms): 7 s (80 k-points) and 36 s (360 k-points) on 4 vCPUs (AMD EPYC).", "Together these used 4.5 vCPU-hours.", "Its runs, timed or not, include those on the perfect crystal, but not any shared ones behind its element's energy."]}}